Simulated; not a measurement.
{"formula": "Rb2OsF6", "space_group": "I4/mmm", "property": "relaxed structure and formation energy", "method": {"name": "r²SCAN", "program": "dft", "known_error": "On oxides and halides in our tests, it missed measured formation enthalpies by 0.07 eV per atom and volumes by 1% on average. Its competing phases and elements may have used any of our builds. Put on one zero, their energies agreed within 0.13 meV per atom in nine of ten, but about one magnetic run in fifty ended in another state."}, "notes": ["A learned potential took the relaxation's first steps, and DFT finished it. No distortion of lower symmetry was looked for, except any that an order of spins or orbitals brings, so the crystal may be unstable against one.", "The values with spin–orbit coupling rest on a further run, with no atom moved and the spins started along c. All the others leave it out.", "The hull is built from a list of measured and predicted phases of these elements, in the same method. Most of those were relaxed by a learned potential and then loosely by DFT, which in a few left the potential's cell as it was.", "In our tests the cohesive energies of 22 transition metals missed by 0.4 eV per atom on average, and a compound carries its elements' errors in proportion.", "A label such as F1 counts that element's sites, in the structure's order.", "The formation energy is relative to bcc Rb, hcp Os and F₂ molecules.", "Its gap is called direct or indirect in the zone of the magnetic cell, which is twice as large as the crystal's primitive cell and folds its bands.", "With spin–orbit coupling a gap in r²SCAN is usually too narrow, so it needn't be nearer the real one than the gap without.", "The magnetic orders were compared without spin–orbit coupling, which is strong on Os, and can change which is lowest.", "r²SCAN can choose the wrong magnetic order, or give one to a crystal that really has none."], "caution": "Some of these results are doubtful; see the notes after them.", "values": {"formation_energy_eV_per_atom": -2.506, "energy_above_hull_meV_per_atom": 21, "cohesive_energy_eV_per_atom": 4.16, "band_gap_eV": 0.77, "gap_is_direct": true, "least_direct_gap_eV": 0.77, "density_g_per_cm3": 4.96, "volume_Å3_per_atom": 17.69, "magnetic_order": "antiferromagnetic", "kind_of_order_is_decided_in_this_method": true, "net_moment_μB_per_formula_unit": 0.0, "formation_energy_with_spin_orbit_eV_per_atom": -2.497, "band_gap_with_spin_orbit_eV": 0.35, "dimensions_of_bonding": 3, "is_polar": false, "nearest_neighbours_Å": {"Os–F": 1.91, "Rb–F": 3.02}, "neighbours": {"Rb": "12 F (8 at 3.02 and 4 at 3.12 Å) [RbF₁₂ cuboctahedron]", "Os": "6 F (2 at 1.91 and 4 at 1.97 Å) [OsF₆ octahedron]", "F1": "1 Os at 1.91 Å and 4 Rb at 3.12 Å", "F2": "1 Os at 1.97 Å and 4 Rb at 3.02 Å"}, "shortest_distances_of_other_pairs_Å": {"Rb–Os": 3.73}, "lowest_mixture_of_other_formulas": [{"formula": "RbOsF6", "space_group": "R-3", "share_of_atoms": 0.711, "formation_energy_eV_per_atom": -2.415, "structure_is_by_analogy": true}, {"formula": "RbF", "space_group": "Fm-3m", "share_of_atoms": 0.267, "formation_energy_eV_per_atom": -2.87, "structure_is_from": "the Materials Project"}, {"formula": "Os", "share_of_atoms": 0.022}], "energy_above_that_mixture_meV_per_atom": -23}, "structure": {"cell": {"a": 6.23, "c": 8.204}, "sites": [["Rb", "4d", 0, 0.5, 0.25], ["Os", "2a", 0, 0, 0], ["F", "4e", 0, 0, 0.2324], ["F", "8h", 0.2239, 0.2239, 0]], "relaxed_in": "r²SCAN", "before_relaxation": {"source": "a calculated one from the Alexandria database", "space_group": "Fm-3m", "cell": {"a": 8.811}, "sites": [["Rb", "8c", 0.25, 0.25, 0.25], ["Os", "4a", 0, 0, 0], ["F", "24e", 0.2242, 0, 0]]}}, "notes_on_the_results": {"notes": ["The crystal's relaxation began in space group Fm-3m with 9 atoms in the primitive cell, and didn't keep that symmetry.", "The crystal lies 21 meV per atom above another structure of this formula, one built by analogy with a form of Rb₂ReF₆, in space group P-3m1. That structure has a formation energy of −2.527 eV per atom and 16.3 Å³ per atom, and is listed with 9 atoms in its primitive cell. On its own mesh of k-points, that structure's gap is 0.7 eV in r²SCAN (a full calculation may find another magnetic order, and a gap that differs by about 1 eV).", "Without a U, the gap in r²SCAN of a compound with moments on an open d shell can be several times too narrow.", "By the formula's charges, its Os has four 5d electrons, and in an octahedron spin–orbit coupling usually leaves such an ion with no moment (J = 0). So the real crystal may well have no moments on Os, and no order of them. In our tests K₂OsBr₆ and Ba₂YIrO₆ kept their moments even with the coupling, though both are really non-magnetic (Warzanowski et al., doi:10.1103/PhysRevB.108.125120, 2023; and Hammerath et al., arXiv:1707.06027, 2017)."]}, "run_times": {"relaxation_and_ground_state": ["The learned potential PET-MAD, first guess at the structure, which DFT may not use (9 atoms): 15 s on 4 vCPUs (AMD EPYC).", "r²SCAN single point, 8 runs (spin-polarised): from 5 s (9 atoms, 4×4×4 k-mesh, light settings) to 34 s (18 atoms, 64 k-points, light settings) on 4 vCPUs (Intel Xeon), summing to 1.7 min.", "r²SCAN relaxation (9 atoms, 6×6×6 k-mesh, spin-polarised, 3 steps): 25 s on 4 vCPUs (Intel Xeon).", "r²SCAN single point, 8 runs: from 5 s (9 atoms, 5×5×5 k-mesh, light settings) to 23 s (18 atoms, 108 k-points, spin-polarised) on 4 vCPUs (Intel Xeon), summing to 1.9 min.", "r²SCAN relaxation (18 atoms, 64 k-points, spin-polarised, 7 steps): 18 s on 16 vCPUs (Intel Xeon).", "r²SCAN relaxation (9 atoms, 5×5×5 k-mesh, spin-polarised, 9 steps): 26 s on 4 vCPUs (Intel Xeon).", "r²SCAN single point with band energies, 2 runs (18 atoms, 108 k-points, spin-polarised): 13 s (bands at 23 k-points) and 18 s (bands at 61 k-points) on 16 vCPUs (Intel Xeon).", "r²SCAN single point with band energies (18 atoms, 36 k-points, bands at 11 k-points, spin-polarised): 29 s on 4 vCPUs (Intel Xeon).", "r²SCAN+SOC single point with band energies, 2 runs (18 atoms, 36 k-points): 22 s (bands at 11 k-points) and 27 s (with a search for the band edges over many further k-points) on 16 vCPUs (Intel Xeon).", "Together these used 47 vCPU-minutes."]}}